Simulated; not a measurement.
{"material": "amorphous Ta₃₈Ga₃₇Ti₂₅ oxide", "family": "optical oxide films and glasses", "design": {"base": "Ti", "second": "Ta", "second_percent": 38, "third": "Ga", "third_percent": 37, "fourth": null, "fourth_percent": 0}, "nominal_atomic_percent": {"Ga": 12.31, "O": 66.72, "Ta": 12.65, "Ti": 8.32}, "method": "One cell of this glass, which learned potentials quenched from the melt and DFT then relaxed. One cell's values scatter about the glass's. Springs kept the hot anions from pairing. So fast a quench leaves more disorder than a real glass has, and the composition may really crystallise or unmix. VASP then calculated the cells in r²SCAN+rVV10 at one k-point, without spin. A learned potential proposes how the ions follow a strain or a field, and directions in which it slides are pinned. That can leave one cell's modulus a fifth too high. The moduli are Voigt's averages, an upper bound. Neighbours are counted within 1.32 times the cation's usual distance to its three nearest anions, and their means are over the cations. The mean bond length averages each kind of bond's median. The formation energy is from the elements' crystals and molecules, with no correction. The electrons' responses are plain r²SCAN's. The spectrum is of independent electrons on a finer mesh, with the empty bands raised by HSE06's shift. Tauc's line is fitted where α is 30,000 to 200,000 per cm, and no gap is given where it ends well below the cells' lowest transitions. The index is at 633 nm, from ε∞ in a finite field, with that spectrum's dispersion.", "check_against_measurements": {"summary": "Against measurements on dense films and bulk glasses of oxides and oxynitrides, this method's mean error, and its root-mean-square error in a change, were: density 1% low and 5% (45 cases); Young's modulus 18% low and 21% (29 cases); index 1% high and 3% (34 cases); dielectric constant κ 3% low and 37% (76 cases); Tauc gap 13% low and 23% (31 cases, and 1 with no value). Over amorphous materials of all sorts, they were 1% high and 2% for 50 bond lengths, and 1% high and 13% for 53 coordination numbers. No formation energy or thermal conductivity was compared.", "properties": {"density": {"bar": "met", "least_change_taken_as_resolved": "12%"}, "Young's modulus": {"bar": "missed, with an error in a change of 21% (23% among films), against a bar of 11% and 64% for predicting no change", "least_change_taken_as_resolved": "26%"}, "refractive index": {"bar": "missed, with an error in a change of 4.1% among films, against a bar of 3.5% and 19% for predicting no change", "least_change_taken_as_resolved": "7%"}, "dielectric constant κ": {"bar": "missed, with an error in a change of 37% (45% among films), against a bar of 15% and 90% for predicting no change", "least_change_taken_as_resolved": "57%"}, "Tauc gap": {"bar": "missed, with an error in a change of 23%, against a bar of 9% and 39% for predicting no change", "least_change_taken_as_resolved": "26%"}, "mean bond length": {"bar": "missed, with an error in a change of 2.7% among films, against a bar of 2% and 22% for predicting no change", "least_change_taken_as_resolved": "4%"}, "mean coordination number": {"bar": "missed, with an error in a change of 13% (15% among films), against a bar of 10% and 69% for predicting no change", "least_change_taken_as_resolved": "17%"}}}, "atoms_in_the_cell": {"Ga": 12, "O": 64, "Ta": 12, "Ti": 8}, "density_g_per_cm3": 6.236, "youngs_modulus_gpa": 108.462, "mean_coordination": 5.312, "mean_bond_length_angstrom": 1.939, "formation_energy_ev_per_atom": -2.768, "bulk_modulus_gpa": 90.444, "shear_modulus_gpa": 41.712, "failures": [], "structure_from_the_learned_potential": {"cubic_cell_side_angstrom": 10.628, "positions_angstrom": {"Ga": [[1.351, 10.127, 0.29], [9.345, 9.028, 5.649], [4.0, 9.146, 9.566], [10.229, 5.867, 5.697], [9.508, 4.652, 1.281], [2.395, 0.636, 4.467], [8.336, 6.473, 3.005], [6.276, 3.939, 1.653], [1.593, 4.739, 3.42], [6.967, 3.172, 7.279], [9.876, 2.666, 5.455], [8.391, 5.448, 8.693]], "O": [[8.114, 3.433, 8.841], [5.194, 3.434, 3.081], [5.387, 0.027, 0.917], [4.872, 8.165, 2.141], [10.041, 10.134, 6.955], [1.843, 4.589, 10.334], [7.834, 7.911, 5.859], [0.908, 1.383, 3.735], [8.332, 2.333, 6.366], [2.403, 3.285, 2.343], [7.088, 9.547, 7.828], [8.446, 8.796, 0.465], [1.32, 10.103, 9.098], [0.011, 3.896, 2.561], [8.954, 2.165, 3.91], [0.801, 7.131, 9.524], [3.597, 6.933, 10.496], [4.414, 0.262, 9.021], [9.916, 5.526, 7.591], [0.727, 6.236, 4.119], [7.801, 10.393, 5.349], [10.227, 9.063, 3.939], [8.654, 7.612, 8.991], [9.324, 2.79, 0.812], [3.296, 8.324, 8.067], [3.574, 0.136, 3.147], [0.343, 4.124, 5.499], [5.489, 7.436, 6.501], [7.9, 8.224, 2.931], [0.679, 1.79, 6.239], [9.208, 0.368, 2.104], [7.211, 5.062, 7.161], [2.463, 1.492, 7.758], [4.722, 5.77, 8.329], [2.785, 5.758, 2.166], [9.757, 5.331, 10.143], [7.771, 4.915, 2.086], [5.588, 5.221, 5.0], [5.923, 2.472, 5.719], [6.385, 0.866, 3.357], [3.904, 3.489, 7.067], [2.974, 9.295, 0.489], [3.976, 2.471, 0.147], [2.001, 8.334, 2.842], [9.914, 1.351, 9.087], [2.117, 5.576, 7.373], [7.397, 0.397, 9.881], [0.981, 3.535, 8.16], [9.727, 6.562, 1.693], [1.903, 9.783, 5.381], [0.044, 7.674, 6.029], [8.513, 5.747, 4.726], [0.96, 1.111, 1.006], [5.653, 9.103, 4.327], [5.783, 2.202, 8.381], [4.966, 10.57, 6.416], [2.811, 4.304, 4.855], [7.046, 5.778, 9.921], [2.977, 7.267, 5.381], [5.701, 8.26, 9.797], [3.324, 1.902, 5.414], [6.703, 2.569, 0.476], [0.179, 8.855, 0.965], [4.976, 4.92, 0.724]], "Ta": [[6.29, 9.195, 6.111], [2.033, 3.351, 6.593], [0.514, 0.616, 7.879], [3.155, 4.06, 0.879], [9.873, 7.425, 10.499], [5.205, 10.099, 2.764], [3.238, 7.564, 1.601], [4.317, 1.486, 7.294], [3.608, 6.826, 7.12], [1.411, 8.115, 4.633], [10.483, 1.84, 2.315], [8.362, 2.019, 10.013]], "Ti": [[6.9, 6.166, 5.786], [4.612, 3.635, 4.743], [5.341, 6.253, 9.924], [5.342, 1.352, 10.321], [7.423, 1.437, 4.742], [9.306, 9.212, 2.256], [0.826, 5.28, 8.802], [7.382, 9.037, 9.525]]}}, "structure_relaxed_by_dft": {"cubic_cell_side_angstrom": 10.554, "positions_angstrom": {"Ga": [[1.391, 10.092, 0.275], [9.286, 9.017, 5.629], [3.916, 9.02, 9.473], [10.119, 5.858, 5.662], [9.348, 4.693, 1.329], [2.414, 0.605, 4.445], [8.169, 6.585, 2.974], [6.169, 3.928, 1.64], [1.521, 4.748, 3.444], [6.968, 3.129, 7.24], [9.838, 2.604, 5.374], [8.303, 5.441, 8.666]], "O": [[8.112, 3.398, 8.804], [4.974, 3.406, 2.988], [5.403, 10.446, 0.873], [4.862, 7.977, 2.108], [9.952, 10.116, 6.956], [1.877, 4.487, 10.255], [7.796, 7.854, 5.83], [0.856, 1.233, 3.727], [8.313, 2.263, 6.325], [2.111, 3.112, 2.335], [7.072, 9.51, 7.774], [8.474, 8.842, 0.391], [1.412, 9.998, 8.997], [10.473, 3.998, 2.646], [8.892, 2.156, 3.833], [0.819, 7.077, 9.43], [3.527, 6.914, 10.375], [4.411, 0.217, 8.931], [9.838, 5.49, 7.544], [0.676, 6.26, 4.107], [7.748, 10.315, 5.286], [10.165, 9.04, 3.911], [8.541, 7.498, 8.94], [9.304, 2.846, 0.845], [3.254, 8.221, 7.933], [3.606, 0.105, 3.123], [0.346, 4.103, 5.453], [5.474, 7.373, 6.491], [7.776, 8.361, 2.842], [0.725, 1.77, 6.189], [9.333, 0.466, 1.956], [7.165, 5.021, 7.114], [2.47, 1.534, 7.759], [4.677, 5.671, 8.267], [2.714, 5.631, 2.15], [9.703, 5.32, 10.104], [7.61, 4.966, 2.114], [5.52, 5.196, 4.943], [5.915, 2.481, 5.648], [6.37, 0.816, 3.287], [3.909, 3.501, 6.996], [2.988, 9.227, 0.525], [3.949, 2.343, 0.21], [2.019, 8.303, 2.842], [9.883, 1.277, 9.143], [2.081, 5.469, 7.303], [7.302, 0.426, 9.81], [0.899, 3.462, 8.137], [9.58, 6.609, 1.686], [1.942, 9.719, 5.447], [0.048, 7.661, 6.04], [8.422, 5.748, 4.657], [1.097, 1.213, 0.867], [5.577, 8.937, 4.309], [5.746, 2.213, 8.347], [4.958, 10.526, 6.333], [2.776, 4.288, 4.818], [6.961, 5.666, 9.935], [2.976, 7.166, 5.289], [5.654, 8.155, 9.681], [3.317, 1.905, 5.376], [6.658, 2.54, 0.515], [0.242, 8.809, 0.969], [4.832, 4.857, 0.718]], "Ta": [[6.255, 9.14, 6.065], [2.012, 3.354, 6.573], [0.546, 0.642, 7.864], [3.08, 3.886, 0.931], [9.83, 7.408, 10.415], [5.22, 9.935, 2.732], [3.193, 7.455, 1.598], [4.304, 1.496, 7.25], [3.608, 6.717, 7.017], [1.405, 8.092, 4.629], [0.086, 1.98, 2.239], [8.335, 2.008, 10.009]], "Ti": [[6.843, 6.122, 5.739], [4.55, 3.61, 4.712], [5.26, 6.166, 9.863], [5.353, 1.257, 10.255], [7.385, 1.445, 4.661], [9.299, 9.265, 2.206], [0.8, 5.214, 8.743], [7.302, 8.982, 9.453]]}}, "run_times": ["melt and quench on the learned potential PET-MAD-S 1.6, 6 runs (96 to 97 atoms): 5,336 to 5,586 s each on 4 vCPUs (AMD EPYC).", "r²SCAN+rVV10 relaxation in VASP, 6 runs (96 to 97 atoms): 1,462 to 2,966 s each on 16 vCPUs (AMD EPYC, Intel Xeon).", "r²SCAN response to a field in VASP, 4 runs (96 to 97 atoms): 1,477 to 2,589 s each on 16 vCPUs (AMD EPYC, Intel Xeon).", "r²SCAN+rVV10 force constants in VASP, 4 runs (96 to 97 atoms): 1,020 to 2,153 s each on 16 vCPUs (AMD EPYC, Intel Xeon).", "r²SCAN+rVV10 elastic constants in VASP, 6 runs (96 to 97 atoms): 1,812 to 2,515 s each on 16 vCPUs (AMD EPYC, Intel Xeon).", "HSE06 levels in VASP, 4 runs (96 to 97 atoms): 228 to 449 s each on 16 vCPUs (AMD EPYC, Intel Xeon).", "r²SCAN optical spectrum in VASP, 4 runs (96 to 97 atoms): 672 to 1,589 s each on 16 vCPUs (AMD EPYC).", "r²SCAN response to a field in VASP (again, by damped steps, as the Born charges had missed their sum rule) (97 atoms): 1,890 s on 16 vCPUs (Intel Xeon)."]}